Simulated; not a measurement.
{"title": "Selective deposition: Mo(NtBu)₂(NMe₂)₂ [bis(tert-butylimido)bis(dimethylamido)molybdenum] on a layer of the inhibitor hexyne [3-hexyne] on bare Mo(110)", "layer": {"each_molecule_binds_by": "hexyne → C₆H₉* + ½ H₂", "molecules_in_the_full_cell": 5, "molecules_per_nm2": 3.3, "note": "The layer is taken as given here, whether or not it would form and last at a process's temperature."}, "notation": "A star marks what is bound to the surface, and an inhibitor's group is written as its formula in square brackets.", "series": [{"series": "Selective deposition: Mo(NtBu)₂(NMe₂)₂ [bis(tert-butylimido)bis(dimethylamido)molybdenum] on a layer of hexyne [3-hexyne] on each surface", "what_changes": "the surface"}, {"series": "Selective deposition: each precursor on a layer of hexyne [3-hexyne] on bare Mo(110)", "what_changes": "the precursor"}, {"series": "Selective deposition: Mo(NtBu)₂(NMe₂)₂ [bis(tert-butylimido)bis(dimethylamido)molybdenum] on a layer of each inhibitor on bare Mo(110)", "what_changes": "the inhibitor"}], "method": {"slab": "The slab was cut from the bulk crystal, with 4 atomic layers. The lowest 2 are held at the bulk's places. Its pattern was then repeated in a wider cell. Learned potentials proposed the layer's packing. For this record DFT relaxed all but the 44 held atoms of the slab's 163 (Mo₈₈C₃₀H₄₅), in a periodic cell of 12.96 by 13.34 Å at 117° (1.54 nm²) that is 30 Å high. Those atoms and that height are the full layer's.", "dft": "Plane-wave PAW DFT, with a cutoff of 510 eV (around which the plane waves fade out), a 2×2 mesh of k-points shifted from Γ by 0.5 and 0.5 of a step, Gaussian smearing of 0.2 eV and a dipole correction. Each gas is one molecule in a box, at the same cutoff. Structures were converged on r²SCAN+rVV10's own forces, to 0.05 eV/Å, or at worst 0.1, unless a doubt says otherwise, by our optimiser, in which a learned potential only chooses the next point. Each energy is then a single point with a search for lower electronic states, magnetic ones included. The values in optB88-vdW and rev-vdW-DF2 are such single points on r²SCAN+rVV10's structures, and not those methods' own minima or saddles.", "search": "The structures were proposed by the potential PET-MAD (PET-MAD-S 1.6, learned from r²SCAN without spin), with D3(BJ) added. For binding, the whole precursor was dropped on the layer from up to 28 starts, and the lowest were briefly annealed with the layer. A reaction's own start counts as bound too, unless the potential's way in to it has a hump that would hinder it. A lower start behind such a hump is noted, or listed as a reaction if it binds by over 1.8 eV. Each search's energies count from the lowest, in DFT, of a few forms of the layer alone, among them any lower one that it had itself made. These reactions were searched, unless a note says otherwise: the sort that is fastest on the clean face and up to two others, at the roomiest places that the layer leaves, and the likeliest of a few sorts of attack on the inhibitor. For each, the precursor was lowered into the layer from up to 28 starts, held with its bonds half made, and annealed. The lowest structures were climbed to saddles, or scanned along those bonds. Where the top was low, the precursor was also drawn back out by stages, to look for a higher point on its way in. DFT then converged the best path's top and its products, but didn't follow the path between them. A saddle has a negative curvature in DFT along the reacting bonds, and may have soft unstable motions besides. Where none was reached, the top is a structure that springs held, without the springs' energy, which can lie above or below the true saddle. Where the way in has a top too, the values are for the one whose free energy at 500 K is estimated to be higher, and each rate takes whichever is higher by its own method and temperature. A second learned potential also annealed some of the best structures, and its structure is used where DFT found that clearly lower. A lower pose or path, or another reaction altogether, may exist.", "warnings": "The optimiser's points go through the program's interface for dynamics, which can warn of a trajectory's energy whenever the search jumps to an unrelated structure. A real change of electronic state at a given structure shows against its single point, and is then listed as a doubt.", "states": "All of these are r²SCAN+rVV10's, unless a key names another method. An atom's number is its place in the cell, and a bonded neighbour is any atom within about 1.3 times the sum of the covalent radii, which at a saddle can be a mere contact. Energies count from the surface before the step, with any arriving gas far away. Atoms' moments are Hirshfeld's. The dipole is the whole cell's, and is positive where its positive end is on top. The room above a site is the mean distance to the inhibitors' nearest heavy atom from points 1.5, 3 and 4.5 Å above it, each counted up to 6 Å. Positions are those of the precursor and the atoms that hold it, with the vacuum along +z.", "rates": "Rates are by transition-state theory, from each named method's energies on r²SCAN+rVV10's structures, with a value for each temperature. The spread is the range of the methods' logarithms. rev-vdW-DF2 and optB88-vdW are close kin, so their agreement shows little. Gases are ideal, with their translation, rigid rotation, symmetry number and spin. Estimated vibrations come from a rule of ours, which turns a gas's rigid motions into soft vibrations and is fitted to calculated ones, so their prefactors are only typical ones. On 919 calculated states, most of them outside that fit, it misses the free energy's thermal part by 12% on average (about 13-fold in a rate at 280 °C), and by far more with bulky ligands, so it's shifted to match a like calculated state where there is one. For a bulky precursor that is bonded or reacting on an insulator's layer, that shift instead comes from fits of ours to how tightly its structure is held, made on about 4,000 calculated states. With each face left out in turn, they miss those states' thermal part by 5% on average (about threefold in a rate at 250 °C). They're less sure in the most crowded states, and at a top that is no saddle. On a conductor's layer the same fits are used, and are less sure, since they were made on insulators. They're corrected there by half of their mean miss on the clean face, for that precursor or else for others. Every site is taken to cover 0.2 nm², to match the calculated one, to ignore its neighbours and to trap each molecule that strikes it while it's empty. Desorption follows from that by detailed balance. “At once” marks a constant over kT/h, about 10¹³ s⁻¹, where this theory fails and no spread is given. A reaction's rate is how fast an unreacted site is converted for good, if that were its only reaction. A product can fall back until its by-product leaves, or until a further step uses it up, which is assumed to take a second. Only the time that a site spends unreacted is counted, so a rate can exceed that step's. The rate includes the wait for a molecule, so it can't exceed the collisions, and methods that all reach that limit may still differ on the barrier. Tunnelling, other conformers and a weakly bound molecule's free gliding are left out, so the spread isn't the whole error. These are single steps on an ideal face, and not rates of growth."}, "known_errors": ["This method's transition states missed our check against measurements: r²SCAN+rVV10 put 18 of 19, mostly of small molecules on silicon and metals, lower against the gas than experiments do, and was off by 0.38 eV on average (76% of their mean size, or 3.7 decades in a rate at 250 °C), and rev-vdW-DF2 by 0.30 eV (59%). A second check judged r²SCAN+rVV10's mean errors by pass marks that we fixed beforehand. Its measurements are mostly of small molecules, and its desorptions mostly of weakly bound ones, near 200 K. The 55 free-energy barriers to desorption from metals were 22% off, mostly too high, which passes, but is no better than guessing one value for all (rev-vdW-DF2 was 30% off, mostly too low, and misses). Without Au and Ag r²SCAN+rVV10's error is 32%, which would miss. The 31 on bare oxides and graphite were 18% off, which passes (rev-vdW-DF2 was 29% off, and misses). The 20 prefactors of desorption were 1.5 decades off, mostly too high, which only just passes, but is no better than guessing one value for all. The 16 free-energy barriers to a first reaction on metals were 26% off, mostly too low, which misses (rev-vdW-DF2 was 26% off, mostly too low, and misses). The 14 free-energy barriers to a layer's decomposition on metals were 51% off, mostly too high, which misses, and is no better than guessing one value for all (rev-vdW-DF2 was 50% off, and misses). The worst was four times too high, in a perfect layer that left its fragments no free site, and 3 more layers gave no value. The 10 chances that a precursor reacts at a collision were 4.2 decades off, too high in 8, which misses, and is no better than guessing one value for all (rev-vdW-DF2 was 4.0 decades off, too high in 8, and misses). About half of those references are our estimates from the dose that saturates a face, whereas the calculation is for its best site. The 12 chances that H₂ or CH₄ reacts at a collision with a metal were 1.6 decades off, too high in 12, which passes (rev-vdW-DF2 was 1.0 decades off, too high in 10, and passes). The 43 full layers' densities were 27% off, which misses. On metals the outcome was right for 42 of 43 molecules that react on heating, and 18 of 27 that leave whole, which misses. Another 5 of its slowest cases hadn't ended. No rate was checked for a precursor of Mo, Ru or Hf, on a native oxide, or for any precursor on a layer.", "The layer is one packing in a small periodic cell, on an ideal slab, and a missing molecule repeats in every cell. A real layer has a range of gaps, and boundaries and dirt, and can spread aside to make room. A co-reactant can also change it, as by hydrolysing a silane's remaining ligands. So these numbers don't say whether a real film grows. No barrier in a layer has been checked against a measurement.", "Forty cases on layers were searched again, from another seed and with twice the effort. In r²SCAN+rVV10, 76 bound states moved by 0.06 eV on average (5% of the binding), and three were lower by 0.2 to 0.9 eV. 126 reactions' tops moved by 0.15 eV (13% of their mean distance from the gas's level): 12 were lower by 0.2 to 1.3 eV, and 14 higher by 0.2 to 1.0. So the fastest rate at 250 °C moved over a hundredfold on 17 of 75 faces. Both searches share their potentials and their rules for sites, and can miss the same path.", "Outside the rates, energies are electronic ones, extrapolated to no smearing, with no zero-point, thermal or entropy terms and no spin–orbit coupling. They hold for this slab and coverage, and the slab's size wasn't varied for this case.", "These are calculated steps on ideal slabs, and no forecast of whether or where a film grows, even where the methods agree. A rule that we built on such steps called 22 of 50 published cases of selective deposition rightly (44%), where always saying “no selectivity” gets 25."], "on_the_full_layer": {"the_layer_alone": {"room_above_the_roomiest_site_Å": 2.3, "work_function_eV": 3.39, "dipole_e_Å": 1.23}, "binding": {"value": {"quantity": "adsorption energy of the whole precursor, which is negative where it binds", "eV": {"r²SCAN+rVV10": -0.8, "optB88-vdW": -0.99, "rev-vdW-DF2": -0.65}, "agreement": "The slab's 3 methods with dispersion agree on the sign, and span 0.34 eV, or 42% of r²SCAN+rVV10's value."}, "held_by": "no bond or hydrogen bond, going by distances", "shortest_distances_Å": {"its Mo to an inhibitor's H": 3.2}, "height_of_its_Mo_above_the_undisturbed_layer's_highest_heavy_atom_Å": 4.0, "bader_charge_of_the_bound_molecule_e": 0.01, "notes": ["optB88-vdW's values are less sure, since the program warned of the bound precursor (density in vacuum).", "rev-vdW-DF2's values are less sure, since the program warned of the bound precursor (density in vacuum)."]}, "reactions": [{"sort": "scission of its Mo–NtBu bond", "equation": "Mo(NtBu)₂(NMe₂)₂ → Mo(NtBu)(NMe₂)₂* + NtBu*"}, {"sort": "scission of its Mo–NMe₂ bond", "equation": "Mo(NtBu)₂(NMe₂)₂ → Mo(NtBu)₂(NMe₂)* + NMe₂*"}], "not_searched": ["No attack on the inhibitor was searched, since none of the usual sorts suits it and this precursor.", "The clean face's reaction Mo(NtBu)₂(NMe₂)₂ → C₁₂H₂₉MoN₄* + H*, by C–H scission wasn't searched here."], "rates": {"celsius": [150, 250, 350], "gas_pressure_Pa": 10, "log10_collisions_with_a_site_per_second": [4.2, 4.1, 4.1], "the_whole_molecule": {"vibrations": "estimated", "entropy_of_adsorption_J_per_mol_K_at_250_C_and_1_bar": -226, "desorption": {"log10_rate_constant_per_second": {"r²SCAN+rVV10": [11.5, "at once", "at once"], "rev-vdW-DF2": ["at once", "at once", "at once"], "optB88-vdW": [9.2, 11.3, 12.6]}}, "log10_share_of_sites_taken_if_it_did_not_react": {"r²SCAN+rVV10": [-7.3, -9.0, -10.1], "rev-vdW-DF2": [-9.1, -10.4, -11.3], "optB88-vdW": [-5.1, -7.1, -8.5], "spread": [4.0, 3.3, 2.8]}}, "reactions": [{"equation": "Mo(NtBu)₂(NMe₂)₂ → Mo(NtBu)(NMe₂)₂* + NtBu*"}, {"equation": "Mo(NtBu)₂(NMe₂)₂ → Mo(NtBu)₂(NMe₂)* + NMe₂*"}]}}, "on_the_layer_with_one_molecule_missing": {"the_layer_alone": {"room_above_the_roomiest_site_Å": 2.9, "work_function_eV": 3.51, "dipole_e_Å": 1.14}, "binding": {"value": {"quantity": "adsorption energy of the whole precursor, which is negative where it binds", "eV": {"r²SCAN+rVV10": -0.94, "optB88-vdW": -1.17, "rev-vdW-DF2": -0.79}, "agreement": "The slab's 3 methods with dispersion agree on the sign, and span 0.38 eV, or 40% of r²SCAN+rVV10's value."}, "held_by": "no bond or hydrogen bond, going by distances", "shortest_distances_Å": {"its H to the face's Mo": 2.67}, "height_of_its_Mo_above_the_undisturbed_layer's_highest_heavy_atom_Å": 2.4, "bader_charge_of_the_bound_molecule_e": -0.02}, "reactions": [{"sort": "scission of its Mo–NtBu bond", "equation": "Mo(NtBu)₂(NMe₂)₂ → Mo(NtBu)(NMe₂)₂* + NtBu*"}, {"sort": "scission of its Mo–NMe₂ bond", "equation": "Mo(NtBu)₂(NMe₂)₂ → Mo(NtBu)₂(NMe₂)* + NMe₂*"}], "not_searched": ["No attack on the inhibitor was searched, since none of the usual sorts suits it and this precursor.", "The clean face's reaction Mo(NtBu)₂(NMe₂)₂ → C₁₂H₂₉MoN₄* + H*, by C–H scission wasn't searched here."], "rates": {"celsius": [150, 250, 350], "gas_pressure_Pa": 10, "log10_collisions_with_a_site_per_second": [4.2, 4.1, 4.1], "the_whole_molecule": {"vibrations": "estimated", "entropy_of_adsorption_J_per_mol_K_at_250_C_and_1_bar": -226, "desorption": {"log10_prefactor_per_second_at_250_C": 19.7, "arrhenius_activation_energy_eV_at_250_C": {"r²SCAN+rVV10": 0.83, "optB88-vdW": 1.05}, "log10_rate_constant_per_second": {"r²SCAN+rVV10": [9.8, 11.7, 13.0], "rev-vdW-DF2": [11.7, "at once", "at once"], "optB88-vdW": [7.1, 9.6, 11.2], "spread": [4.6, null, null]}}, "log10_share_of_sites_taken_if_it_did_not_react": {"r²SCAN+rVV10": [-5.7, -7.6, -8.9], "rev-vdW-DF2": [-7.5, -9.1, -10.2], "optB88-vdW": [-3.0, -5.5, -7.1], "spread": [4.5, 3.6, 3.1]}}, "reactions": [{"equation": "Mo(NtBu)₂(NMe₂)₂ → Mo(NtBu)(NMe₂)₂* + NtBu*"}, {"equation": "Mo(NtBu)₂(NMe₂)₂ → Mo(NtBu)₂(NMe₂)* + NMe₂*"}]}}, "run_times": ["annealing of the layer with the learned potential PET-MAD and D3(BJ), 2 runs (148 to 163 atoms): 433 to 744 s each on 16 vCPUs (AMD EPYC).", "search for the precursor's poses on the layer with the learned potential PET-MAD and D3(BJ), 2 runs (195 to 210 atoms): 882 to 1,335 s each on 16 vCPUs (AMD EPYC).", "search for the precursor's reaction in the layer with the learned potential PET-MAD and D3(BJ), 4 runs (195 to 210 atoms): 2,117 to 4,883 s each on 16 vCPUs (AMD EPYC).", "r²SCAN+rVV10 relaxation of a molecule in the DFT code, with the learned potential PET-MAD choosing the steps (47 atoms): 48 s on 16 vCPUs (AMD EPYC).", "r²SCAN+rVV10 single point of a molecule in the DFT code, with a search for lower electronic states (47 atoms): 57 s on 16 vCPUs (AMD EPYC).", "r²SCAN+rVV10 relaxation, with the learned potential PET-MAD choosing the steps, 11 runs (148 to 210 atoms): 89 to 1,137 s each on 16 vCPUs (AMD EPYC, Intel Xeon).", "anneals by molecular dynamics, and relaxations with a learned potential, and not DFT, 4 runs (195 to 210 atoms): 152 to 231 s each on one shared H100.", "r²SCAN+rVV10 single point, with a search for lower electronic states, 10 runs (148 to 210 atoms): 1,145 to 4,258 s each on 16 vCPUs (AMD EPYC, Intel Xeon).", "r²SCAN+rVV10 held relaxation, with the learned potential PET-MAD choosing the steps, 2 runs (210 atoms): 705 to 1,048 s each on 16 vCPUs (Intel Xeon).", "rev-vdW-DF2 single point, with a search for lower electronic states, 8 runs (148 to 210 atoms): 500 to 2,707 s each on 16 vCPUs (AMD EPYC, Intel Xeon).", "optB88-vdW single point, with a search for lower electronic states, 8 runs (148 to 210 atoms): 614 to 2,529 s each on 16 vCPUs (AMD EPYC, Intel Xeon).", "rev-vdW-DF2 single point of a molecule in the DFT code, with a search for lower electronic states (47 atoms): 36 s on 16 vCPUs (AMD EPYC).", "optB88-vdW single point of a molecule in the DFT code, with a search for lower electronic states (47 atoms): 43 s on 16 vCPUs (AMD EPYC).", "rev-vdW-DF2 single point, with a search for lower electronic states, 2 runs (195 to 210 atoms): 450 to 592 s each on 32 vCPUs (Intel Xeon).", "optB88-vdW single point, with a search for lower electronic states, 2 runs (195 to 210 atoms): 263 to 607 s each on 32 vCPUs (AMD EPYC, Intel Xeon).", "r²SCAN+rVV10 search for a saddle in the DFT code, with the learned potential PET-MAD choosing the steps, 4 runs (195 atoms): 3,686 to 8,307 s each on 16 vCPUs (Intel Xeon).", "r²SCAN+rVV10 relaxation, with the learned potential PET-MAD choosing the steps (195 atoms): 1,211 s on 32 vCPUs (Intel Xeon).", "r²SCAN+rVV10 single point, with a search for lower electronic states (195 atoms): 463 s on 32 vCPUs (AMD EPYC)."]}